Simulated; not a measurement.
{"formula": "InAl3As4", "space_group": "P-43m", "property": "a dopant's or impurity's charge states, levels and formation energy", "of": {"defect": "interstitial B"}, "series": ["Guests between the atoms in InAl3As4 (P-43m)", "B between the atoms in different crystals"], "results": {"r²SCAN": {"method": {"name": "r²SCAN supercell at one k-point, searched from several starting structures in PBEsol, with more supplied afterwards, corrected for its size, and set against HSE06's band edges, with the energies of the states that are stable or nearly so from a larger supercell of 96 atoms", "program": "VASP 6.6.1 for the supercells and the alignment of the band edges, and our DFT code for the host's permittivities, gap in HSE06 and competing phases, with our own scripts for the search, the relaxations and the size correction", "known_error": "As it's run here, against 10 measured levels of interstitials (all in Si or Ge), this method was 0.08 eV off on average, or 7% of the gap (18% at worst), where guessing mid-gap is 27% off. Any that it didn't find in the gap (2) count as at its edge. That passed our mark. The tests of the method as it's run here weren't blind: the calculation, and our rules for which values count, were refined after results on those cases had been seen, though nothing was fitted to them. Formation energies were checked only for 8 interstitial 3d metals in Si, and were 0.43 eV (16%) from measured ones on average, and mostly too low.", "formation_energies": "They are VASP's, all shifted by under 0.01 eV, which is our DFT code's difference from it on single points at a charge of +1, each with its own elements. That is because VASP's PAW files here are lighter."}, "values": {"host_band_gap_in_HSE06_eV": 2.15, "stable_charges": [3, 1, 0, -1], "transition_levels": [{"charges": "+3/+1", "above_valence_band_eV": 0.24, "below_conduction_band_eV": 1.91}, {"charges": "+1/0", "above_valence_band_eV": 1.43, "below_conduction_band_eV": 0.72}, {"charges": "0/-1", "above_valence_band_eV": 1.52, "below_conduction_band_eV": 0.63}], "formation_energy_with_fermi_level_at_valence_band_top_eV": {"+3": 2.32, "+2": 2.8, "+1": 2.8, "0": 4.23, "-1": 5.75, "-2": 8.12, "-3": 10.15}, "formation_energy_with_fermi_level_in_mid_gap_eV": 3.88, "growth_for_these_energies": {"favours_the_defect": "most", "chemical_potentials_from_elements_at_0_K_eV": {"B": -0.11}, "in_equilibrium_with": ["the phases into which the crystal would decompose, in its place", "elemental In", "solid B₆As from the Materials Project", "solid InAs from the Materials Project"]}, "unpaired_electrons": {"+3": 0, "+1": 0, "0": 1, "-1": 0}, "capture_of_a_carrier": {"charge_before": 0, "captures": "hole", "zero_phonon_line_eV": 1.43, "relaxation_energy_eV": 0.15, "mean_phonon_energy_meV": 41, "huang_rhys_factor": 3.7, "classical_barrier_to_nonradiative_capture_eV": 2.72, "emission_peak_if_radiative_eV": 1.28, "emission_width_at_300_K_eV": 0.23}}, "bader_charges": {"method": "Bader's partition of r²SCAN's density in our DFT code, on VASP's structures and spins, in units of e. They are usually much smaller than formal charges.", "by_the_cell's_charge": {"+3": {"guest": 0.27, "nearest_neighbours": [{"element": "As", "count": 4, "mean_charge": -1.35, "in_the_perfect_crystal": -1.78}]}, "+1": {"nearest_neighbours": [{"element": "Al", "count": 1, "mean_charge": 2.08, "in_the_perfect_crystal": 2.09}, {"element": "As", "count": 2, "mean_charge": -1.2, "in_the_perfect_crystal": -1.78}]}, "0": {"guest": -0.7, "nearest_neighbours": [{"element": "Al", "count": 1, "mean_charge": 2.07, "in_the_perfect_crystal": 2.09}, {"element": "As", "count": 2, "mean_charge": -1.32, "in_the_perfect_crystal": -1.78}]}, "−1": {"guest": -0.83, "nearest_neighbours": [{"element": "In", "count": 1, "mean_charge": 0.81, "in_the_perfect_crystal": 0.83}, {"element": "Al", "count": 1, "mean_charge": 2.01, "in_the_perfect_crystal": 2.09}, {"element": "As", "count": 2, "mean_charge": -1.33, "in_the_perfect_crystal": -1.78}]}}}, "second_code": {"method": "Our DFT code repeated the stable states in r²SCAN as single points on VASP's structures and spins, with its own PAW files and its own energies of the elements. It then searched each for a lower electronic state, with the spin free and the atoms held. The structures, the band edges, any change in a larger supercell and any hydrogen-like estimate are taken from the first calculation, so those aren't checked.", "levels_above_valence_band": {"(+3/+1)": {"VASP_eV": 0.24, "dft_eV": 0.25, "difference_as_percent_of_the_gap": 0.6}, "(+1/0)": {"VASP_eV": 1.43, "dft_eV": 1.43, "difference_as_percent_of_the_gap": 0.2}, "(0/−1)": {"VASP_eV": 1.52, "dft_eV": 1.51, "difference_as_percent_of_the_gap": -0.6}}, "formation_energy_from_the_elements_in_mid_gap": {"VASP_eV": 3.77, "dft_eV": 3.76, "difference_as_percent": -0.1}, "search_by_charge": {"+3": "It found no state more than 0.05 eV lower.", "+1": "It found no state more than 0.05 eV lower.", "0": "It found no state more than 0.05 eV lower.", "−1": "It found no state more than 0.05 eV lower."}}, "g0w0": {"method": "Our DFT code ran G₀W₀ from r²SCAN, without spin–orbit coupling, on the host's own cell, with a k-mesh of 3×3×3, and on the defect's closed shells, with the supercell's 48 sites and one k-point. A closed shell's quasiparticle gives the level with the atoms held, and our own code corrects that for the cell's size, taking its charge as a point. VASP's energy of the relaxation that follows is added where an electron leaves, and subtracted where one arrives. A level that takes several electrons at once is the mean of its steps. These levels weren't converged in the cell's size or checked against measurements, and a d or f level can depend strongly on the functional from which G₀W₀ starts.", "host's_gap_eV": 2.34, "levels": {"(+3/+1)": {"r²SCAN's_level_as_percent_of_HSE06's_gap": 11, "G₀W₀'s_level_above_its_valence_band_eV": 0.22, "as_percent_of_its_gap": 9, "steps": [{"from_charge": 3, "to_charge": 2, "G₀W₀'s_level_with_the_atoms_held_eV": 1.16, "change_in_a_larger_supercell_eV": -0.12, "doubt": "The guest has a host atom's site at a charge of +3 but not at +2, so this relaxation energy includes that rearrangement."}, {"from_charge": 1, "to_charge": 2, "G₀W₀'s_level_with_the_atoms_held_eV": -0.32, "r²SCAN's_relaxation_energy_eV": 0.24, "change_in_a_larger_supercell_eV": 0.01}]}, "(+1/0)": {"r²SCAN's_level_as_percent_of_HSE06's_gap": 66, "G₀W₀'s_level_above_its_valence_band_eV": 1.65, "as_percent_of_its_gap": 71, "steps": [{"from_charge": 1, "to_charge": 0, "G₀W₀'s_level_with_the_atoms_held_eV": 1.77, "r²SCAN's_relaxation_energy_eV": 0.14, "change_in_a_larger_supercell_eV": 0.02}]}, "(0/−1)": {"r²SCAN's_level_as_percent_of_HSE06's_gap": 71, "G₀W₀'s_level_above_its_valence_band_eV": 1.56, "as_percent_of_its_gap": 66, "steps": [{"from_charge": -1, "to_charge": 0, "G₀W₀'s_level_with_the_atoms_held_eV": 1.0, "r²SCAN's_relaxation_energy_eV": 0.56}]}}}}, "HSE06": {"method": {"name": "HSE06 supercell at one k-point, with the atoms relaxed from where r²SCAN left them after a search in PBEsol, and from the structures that were supplied afterwards, and corrected for its size, with r²SCAN's changes of energy in a larger supercell of 96 atoms", "program": "Our DFT code, after the semilocal runs in VASP 6.6.1, with our own scripts for the search, the relaxations and the size correction", "known_error": "As it's run here, against 9 measured levels of interstitials (all in Si or Ge), this method was 0.13 eV off on average, or 12% of the gap (28% at worst), where guessing mid-gap is 26% off. Any that it didn't find in the gap (2) count as at its edge. That missed our pass mark, since it lacked over a fifth of the levels. It gave no value for 1 more. The tests of the method as it's run here weren't blind: the calculation, and our rules for which values count, were refined after results on those cases had been seen, though nothing was fitted to them."}, "values": {"host_band_gap_eV": 2.15, "stable_charges": [3, 1, -1], "further_charges_may_be_stable": true, "transition_levels": [{"charges": "+3/+1", "above_valence_band_eV": 0.28, "below_conduction_band_eV": 1.87}, {"charges": "+1/-1", "above_valence_band_eV": 1.44, "below_conduction_band_eV": 0.72}]}}, "DD-RSH-CAM": {"method": {"name": "DD-RSH-CAM supercell at one k-point, with the atoms relaxed from where r²SCAN left them after a search in PBEsol, and from the structures that were supplied afterwards, and corrected for its size, with r²SCAN's changes of energy in a larger supercell of 96 atoms", "program": "Our DFT code, after the semilocal runs in VASP 6.6.1, with our own scripts for the search, the relaxations and the size correction", "known_error": "As it's run here, against 9 measured levels of interstitials (all in Si or Ge), this method was 0.23 eV off on average, or 20% of the gap (54% at worst), and mostly too high, where guessing mid-gap is 26% off. Any that it didn't find in the gap (2) count as at its edge. That missed our pass mark, since it lacked over a fifth of the levels. It gave no value for 1 more. The tests of the method as it's run here weren't blind: the calculation, and our rules for which values count, were refined after results on those cases had been seen, though nothing was fitted to them."}, "values": {"host_band_gap_eV": 2.26, "stable_charges": [3, 1, -1], "further_charges_may_be_stable": true, "transition_levels": [{"charges": "+3/+1", "above_valence_band_eV": 0.36, "below_conduction_band_eV": 1.9}, {"charges": "+1/-1", "above_valence_band_eV": 1.5, "below_conduction_band_eV": 0.76}]}}}, "formation_energy_from_the_elements_in_mid_gap": {"about": "The guest comes from its element at 0 K, and any atom that it replaces returns to its own, so no compound limits their chemical potentials. The Fermi level is in the middle of HSE06's gap, and each method has its own lowest charge there. The elements have r²SCAN's structures and magnetic orders in each method, but for weak moments and moves worth under 0.05 eV, and any change that r²SCAN found in a larger supercell is added in each. Unless it's noted otherwise, the r²SCAN and rev-vdW-DF2 values are VASP's, shifted by our DFT code's difference from it on single points in r²SCAN. The HSE06 value comes from the same code and supercells as its levels, with no dispersion forces. The rev-vdW-DF2 value comes from single points in VASP on r²SCAN's structures and spins, at each charge within 0.5 eV of the lowest in r²SCAN. HSE06's and rev-vdW-DF2's formation energies haven't been checked against measurements.", "r²SCAN": {"program": "VASP, shifted towards our DFT code", "charge": 1, "energy_eV": 3.76}, "HSE06": {"program": "our DFT code", "charge": 1, "energy_eV": 3.8, "by_charge_with_fermi_level_at_valence_band_top_eV": {"+3": 2.17, "+1": 2.73, "−1": 5.6}}, "rev-vdW-DF2": {"program": "VASP, shifted towards our DFT code", "charge": 1, "energy_eV": 3.7}, "agreement": {"on_the_sign": "they agree", "spread_eV": 0.1, "spread_as_percent_of_the_mean_size": 3}}, "explaining_quantities": {"about": "These are for the first supercell, and the charges that came out stable, except those whose energy is only an estimate. Each functional relaxes from the last one's structure, and stops once it's predicted to gain under 8 meV more (16 in r²SCAN, after its first step), so distances may be a few hundredths of an Å off its own minimum, or still the last one's. One k-point can split bonds that should be equal, by as much as 6% for a soft centre in a narrow gap, and so a splitting of that size doesn't show a real distortion. A guest's move off its site may be false too. Orbitals are Kohn–Sham ones at the supercell's one k-point, which misses the band edges, and count from that functional's own valence-band top with no correction for the cell's charge, so they aren't transition levels. The nearest atoms needn't all be bonded.", "host_band_edges_on_r²SCAN's_structure_with_the_mean_potentials_aligned": {"r²SCAN": {"valence_band_top_eV": 0.0, "conduction_band_bottom_eV": 1.87}, "HSE06": {"valence_band_top_eV": -0.21, "conduction_band_bottom_eV": 1.94}}, "host_static_permittivity_in_r²SCAN_principal_values": [11.2, 11.2, 11.2], "r²SCAN": {"moments_and_shares": "within VASP's atomic spheres", "by_charge": {"+3": {"nearest_atoms_Å": {"As": [2.14, 2.15, 2.23, 2.24]}, "largest_move_of_a_host_atom_Å": 2.91, "the_cell's_moment_μB": 0, "highest_filled_orbital": {"eV": -0.5, "percent_on_the_guest": 0}, "lowest_empty_orbital": {"eV": 1.45, "percent_on_the_guest": 4}}, "+1": {"nearest_atoms_Å": {"As": [2.0, 2.0], "Al": [2.01, 3.54]}, "largest_move_of_a_host_atom_Å": 0.97, "the_cell's_moment_μB": 0, "highest_filled_orbital": {"eV": 0.0, "percent_on_the_guest": 22}, "lowest_empty_orbital": {"eV": 1.51, "percent_on_the_guest": 47}}, "0": {"nearest_atoms_Å": {"Al": [1.97, 3.5], "As": [2.0, 2.0]}, "largest_move_of_a_host_atom_Å": 0.87, "the_cell's_moment_μB": 1, "moment_on_the_guest_μB": 0.28, "highest_filled_orbital": {"eV": 1.27, "percent_on_the_guest": 50}, "lowest_empty_orbital": {"eV": 2.04, "percent_on_the_guest": 7}}, "-1": {"nearest_atoms_Å": {"Al": [2.01], "As": [2.05, 2.07], "In": [2.37]}, "largest_move_of_a_host_atom_Å": 1.27, "the_cell's_moment_μB": 0, "highest_filled_orbital": {"eV": 0.68, "percent_on_the_guest": 24}, "lowest_empty_orbital": {"eV": 2.17, "percent_on_the_guest": 1}}}}, "HSE06": {"moments_and_shares": "Hirshfeld's and Voronoi's, in our DFT code", "by_charge": {"+3": {"nearest_atoms_Å": {"As": [2.14, 2.14, 2.23, 2.23]}, "largest_move_of_a_host_atom_Å": 2.92, "the_cell's_moment_μB": 0, "highest_filled_orbital": {"eV": -0.54, "percent_on_the_guest": 1}, "lowest_empty_orbital": {"eV": 1.75, "percent_on_the_guest": 3}}, "+1": {"nearest_atoms_Å": {"As": [2.0, 2.0], "Al": [2.01, 3.53]}, "largest_move_of_a_host_atom_Å": 0.97, "the_cell's_moment_μB": 0, "highest_filled_orbital": {"eV": -0.09, "percent_on_the_guest": 18}, "lowest_empty_orbital": {"eV": 1.89, "percent_on_the_guest": 38}}, "-1": {"nearest_atoms_Å": {"Al": [2.01], "As": [2.05, 2.07], "In": [2.36]}, "largest_move_of_a_host_atom_Å": 1.3, "the_cell's_moment_μB": 0, "highest_filled_orbital": {"eV": 0.62, "percent_on_the_guest": 22}, "lowest_empty_orbital": {"eV": 2.46, "percent_on_the_guest": 1}}}}, "DD-RSH-CAM": {"moments_and_shares": "Hirshfeld's and Voronoi's, in our DFT code", "by_charge": {"+3": {"nearest_atoms_Å": {"As": [2.13, 2.14, 2.23, 2.23]}, "largest_move_of_a_host_atom_Å": 2.91, "the_cell's_moment_μB": 0, "highest_filled_orbital": {"eV": -0.54, "percent_on_the_guest": 0}, "lowest_empty_orbital": {"eV": 1.84, "percent_on_the_guest": 3}}, "+1": {"nearest_atoms_Å": {"As": [2.0, 2.0], "Al": [2.01, 3.54]}, "largest_move_of_a_host_atom_Å": 0.97, "the_cell's_moment_μB": 0, "highest_filled_orbital": {"eV": -0.09, "percent_on_the_guest": 17}, "lowest_empty_orbital": {"eV": 2.0, "percent_on_the_guest": 37}}, "-1": {"nearest_atoms_Å": {"Al": [2.01], "As": [2.05, 2.07], "In": [2.37]}, "largest_move_of_a_host_atom_Å": 1.28, "the_cell's_moment_μB": 0, "highest_filled_orbital": {"eV": 0.63, "percent_on_the_guest": 22}, "lowest_empty_orbital": {"eV": 2.55, "percent_on_the_guest": 1}}}}}, "structure": {"host": {"relaxed_in": "r²SCAN", "relaxed_by": "our DFT code", "cell": {"a": 5.781}, "sites": [["In", "1a", 0, 0, 0], ["Al", "3c", 0, 0.5, 0.5], ["As", "4e", 0.2605, 0.2605, 0.2605]], "starting_structure": "an ordered model of a disordered alloy, made by putting other elements into a structure from the Materials Project or the Crystallography Open Database and relaxing it with the learned potential PET-OMat"}, "defect_in_r²SCAN": {"supercell_vectors_Å": [[-5.781, -5.781, 5.781], [-5.781, 5.781, 5.781], [-5.781, 0.0, -11.561]], "the_16_nearest_atoms_from_the_guest_by_charge_Å": {"+3": [["As", 1.25, 1.22, 1.24], ["As", 1.28, -1.22, -1.22], ["As", -1.34, 1.25, -1.27], ["As", -1.35, -1.27, 1.26], ["Al", -3.02, 0.0, 0.0], ["In", -0.18, -2.74, -2.74], ["Al", 2.73, 2.81, -0.01], ["Al", 2.74, -0.04, 2.82], ["Al", 2.74, -2.84, 0.04], ["Al", 2.75, 0.01, -2.84], ["In", -0.09, 2.8, 2.84], ["Al", -2.9, 2.96, 0.02], ["Al", -2.89, -2.97, -0.03], ["Al", -2.9, -0.03, -2.98], ["Al", -2.91, 0.02, 2.98], ["In", -0.01, 2.94, -2.98]], "+1": [["As", 0.72, -1.34, -1.3], ["As", 0.77, 1.31, 1.3], ["Al", -2.01, 0.01, -0.01], ["Al", 2.0, 0.03, -2.92], ["Al", 2.03, -0.05, 2.92], ["Al", 2.02, 2.94, -0.08], ["Al", 2.04, -2.96, 0.01], ["As", -2.86, -1.55, 1.55], ["As", -2.92, 1.56, -1.53], ["As", 3.35, -1.41, 1.37], ["As", 3.37, 1.42, -1.45], ["In", -0.96, 2.76, 2.74], ["In", -1.07, -2.76, -2.73], ["In", -0.93, -2.84, 2.8], ["In", -1.06, 2.86, -2.86], ["As", 0.4, 1.28, -4.32]], "0": [["Al", -1.97, 0.01, -0.03], ["As", 0.77, 1.33, 1.28], ["As", 0.69, -1.34, -1.32], ["Al", 1.95, -0.03, 2.9], ["Al", 1.93, 0.0, -2.93], ["Al", 1.95, 2.96, -0.09], ["Al", 1.97, -2.97, -0.06], ["As", -2.96, -1.55, 1.48], ["As", -3.01, 1.54, -1.52], ["As", 3.27, -1.42, 1.34], ["As", 3.3, 1.44, -1.49], ["In", -0.98, 2.74, 2.69], ["In", -1.11, -2.74, -2.72], ["In", -1.02, -2.8, 2.73], ["In", -1.14, 2.82, -2.83], ["As", 0.33, 1.27, -4.32]], "-1": [["Al", -1.94, 0.34, -0.42], ["As", 0.78, 1.72, 0.81], ["As", 0.68, -0.91, -1.73], ["In", -0.56, -1.67, 1.6], ["Al", 1.99, 0.42, 2.47], ["Al", 2.01, -2.6, -0.57], ["As", -3.11, -1.17, 1.04], ["As", 3.26, -0.99, 0.87], ["Al", 1.97, 0.48, -3.3], ["Al", 2.0, 3.28, -0.63], ["In", -0.94, 3.17, 2.2], ["As", -2.88, 1.93, -1.95], ["As", 0.51, -0.95, 3.9], ["In", -1.1, -2.3, -3.16], ["As", 0.47, -3.97, 0.82], ["As", 3.48, 1.99, -2.11]]}}}, "notes": {"on all the methods": ["Charges from +3 to −3 were calculated, in a supercell of 48 atoms whose images lie 10.0 Å apart. There, at one mean-value k-point, away from Γ, VASP relaxed 259 defect structures with PBEsol, and then, with r²SCAN, the best at each charge that the defect held. A relaxation stops, often at its first step in the second functional, once it is predicted to gain under 4 meV more in the first or 8 meV in the second (16 after its first step), and that gain is counted. One that runs out of steps may have up to 50 meV left. The size correction (after Kumagai and Oba) uses a static permittivity of 11.2. Of the structures in PBEsol, 168 began from random places, at charges of +3, +2, +1, 0, −1, −2 and −3, and two of these came to no usable end. An earlier best structure at each such charge was also relaxed further in PBEsol, towards a tolerance of 0.2 meV. Where PBEsol left other forms near the best there, the lowest few were relaxed in r²SCAN too. Last, ten in PBEsol began from the best structure of a nearby charge. That stage, with its finds carried to nearby charges, lowered the first supercell's own state by 0.07 eV at +2. Since the first supercell's size can decide between close structures, four more of them, at charges of +3, 0 and −1, were relaxed in r²SCAN in a larger one too. No clearly lower state came of that. After all that, two more structures were supplied, since other runs of ours suggested a lower state or a further stable charge. At −3 there was one that we had reached by relaxations, at this charge or others, from a starting structure with the guest in a host atom's place and that atom beside it. At +3 there was one that we had reached by relaxations, at this charge or others, from a structure that our searches by DFT had found for another guest in this crystal. Each was relaxed in r²SCAN in the first supercell and, if it was sound there, in the larger one, which decides. That lowered r²SCAN's own state by 0.30 eV at +3 and 0.29 eV at −3. Each form that we had reached so was also tried in PBEsol at any nearby charge where it seemed promising, and only the best were supplied.", "But for what was supplied, only its likeliest places and some random ones were calculated, so a lower one may have been missed.", "A guest that takes a host atom's site, and leaves that atom between the others, can count as this defect too, but the search often misses such forms. The values aren't compared with those of the two as separate defects, which may cost less.", "At a charge of +3 it has in effect taken one Al's site in the first supercell, so the atom without a site is the host's.", "Only the nearest neighbours are listed, so longer bonds may be left out.", "Every value leaves out spin–orbit coupling, which in r²SCAN narrows the host's gap by 0.10 eV (5%).", "The host was relaxed with its symmetry kept. On a coarser k-mesh that both codes took, VASP's gap with the supercell's PAW files differs from our DFT code's in HSE06 by +0.001 eV (+0.0%), and in DD-RSH-CAM by +0.015 eV (+0.7%).", "DD-RSH-CAM's share of exact exchange comes from the electronic permittivity in r²SCAN, and wasn't made self-consistent. Fitted to the screening in the random-phase approximation on r²SCAN's bands, its inverse range is 1.19 Å⁻¹.", "The search can still miss a lower structure. In 91 settled defects of a random sample, twelve further random starting structures at each charge that they held lowered the least energy at some Fermi level by over 0.1 eV in 11, in r²SCAN's first supercell. The median of those falls was 0.4 eV (17% of the gap), and the largest 1.9 eV. Counting unstable charges too, 27 of 424 states fell by over 0.1 eV. This record's search had one more round than was tested there, and how often that still misses a structure wasn't measured.", "At a charge of +2, the search's last stage replaced its earlier state, for a gain of under 0.5 eV. That earlier state could still be the lower in a larger supercell or a hybrid.", "To scale any error here, 0.1 eV is 4.6% of this crystal's gap in HSE06. The tests and other runs of ours that the methods' notes cite mostly used earlier builds of the programs."], "on r²SCAN": ["Aligned by the mean electrostatic potential, HSE06's valence-band top lies 0.21 eV below r²SCAN's, and its conduction-band bottom 0.07 eV above r²SCAN's, whose gap is 1.87 eV with the supercell's settings. Unless it is said below, a deep level stays put while those edges move, so its depth changes by that edge's shift.", "With r²SCAN, VASP also relaxed the states that are stable or nearly so in a larger supercell, of 96 atoms whose images lie 14.2 Å apart, and corrected them likewise. That changed their energies by +0.06 eV at +3, −0.06 eV at +2, −0.05 eV at +1, −0.02 eV at 0, −0.03 eV at −1, −0.01 eV at −2 and +0.25 eV at −3. The results include those changes, while the structures and the relaxation that follows a capture are the first cell's. Any other charge takes the change of the nearest one that was repeated. Counting from the valence-band top, the first cell alone gave (+3/+1) at 0.29 eV; (+1/0) at 1.40 eV; (0/−1) at 1.52 eV; (−1/−3) at 2.06 eV.", "The level (+3/+1) takes more than one electron at once (negative U), and there the charge +2 lies 0.24 eV higher.", "At a charge of +3, it has 4 As at 2.14 to 2.24 Å, and one Al atom has moved 2.9 Å away from it. At a charge of +1, it has 2 As at 2.00 Å and 1 Al at 2.01 Å, and one Al atom has moved 1.0 Å away from it. At a charge of 0, with one unpaired electron and 63% of the atoms' spin on one B, it has 1 Al at 1.97 Å and 2 As at 2.00 Å, and one Al atom has moved 0.9 Å away from it. At a charge of −1, it has 1 Al at 2.01 Å, 2 As at 2.06 Å and 1 In at 2.37 Å, and one In atom has moved 1.3 Å towards it.", "At a charge of −3 it or the atoms near it can rearrange, but the best such structure that was found misses being stable by 0.10 eV where it comes nearest: it has 3 Al at 2.08 Å and 1 In at 2.23 Å, and one As atom has moved 3.8 Å away from it, and two As have formed a bond of 2.48 Å.", "These energies put the crystal 11 meV per atom above its competing phases of other formulas, which is within the functional's error, so it is taken as level with them, which narrows the chemical potentials' range or fixes them. From its element at 0 K, whatever else that would form, it costs 0.11 eV less.", "At a charge of 0 the defect can capture a hole from the valence-band top, which frees 1.43 eV. The atoms then move, by 1.9 amu^½ Å in mass-weighted distance, and give 0.15 eV to phonons, so the emission peaks at 1.28 eV. Of that relaxation, 0.05 eV is the correction for the cell's size, mostly for the ions' polarisation beyond it. The motion and its forces are only those within the cell. By the forces that set off that motion, the phonons' mean energy is 41 meV, and so the Huang–Rhys factor is 3.7. That makes the band 0.18 eV wide at half its height in the cold, and 0.23 eV at 300 K. The two states' parabolas cross 2.7 eV up, which is the classical barrier to capture without light. Any error in HSE06's gap passes into these energies. Stiff modes rule the phonons' mean energy, so the Huang–Rhys factor is a lower bound. In our tests of an earlier version of this method in GaN, emission peaks were 0.15 to 0.9 eV too low, or 4 to 26% of its gap.", "That near the valence-band top, and at so high a charge, (+3/+1) may not lie in the gap at all, given the error of the correction for the cell's size.", "The charge 0 is stable by only 0.05 eV, which is within this method's error, so it may not be stable at all.", "The chemical potentials rest on energies at 0 K in r²SCAN, by our DFT code, of the elements, the host and any competing phases, each relaxed within its symmetry and searched for lower magnetic states in small cells. Those phases were picked from lists of known and predicted crystals by earlier calculations and learned potentials' estimates, so one may have been missed. Unmeasured cells that seem to be only the host with a little of the guest weren't counted."], "on HSE06": ["Our DFT code then relaxed the perfect cell and nine of the defect's structures in HSE06, on the same lattice. The perfect cell's atoms hardly moved. The valence-band top and the gap of 2.15 eV are HSE06's by our DFT code for the crystal's own cell, whose atoms were relaxed likewise, but on a k-mesh and with its symmetry kept. That hardly changed the gap.", "At each structure's end our DFT code searched for a lower electronic state, with the net spin free. The atoms were held in that search, so it can miss a state that is lower only once they have moved. For the states that count it found none more than 0.03 eV lower.", "Last, this hybrid relaxed the defect straight from each supplied structure. At +3 and −3 that gave the state that counts, whose gain on relaxing is from there.", "With r²SCAN, VASP also relaxed the states that are stable or nearly so in a larger supercell, of 96 atoms whose images lie 14.2 Å apart, and corrected them likewise. That changed their energies by +0.06 eV at +3, −0.06 eV at +2, −0.05 eV at +1, −0.02 eV at 0, −0.03 eV at −1, −0.01 eV at −2 and +0.25 eV at −3. HSE06 wasn't run in that cell, and its energies at those charges are given the same changes. Any other charge takes the change of the nearest one that was repeated.", "As the Fermi level rises through the gap, the defect's charge goes from +3 to +1, then −1. (+3/+1) lies 0.28 eV above the valence-band top and 1.87 eV below the conduction-band bottom. It takes more than one electron at once (negative U), and there the charge +2 lies 0.38 eV higher. (+1/−1) lies 1.44 eV above the valence-band top and 0.72 eV below the conduction-band bottom. It takes more than one electron at once, but there the charge 0 lies 0.03 eV higher, so near that a negative U isn't shown.", "Counting from the valence-band top, the study from r²SCAN's energies, in the same gap, has (+3/+1) at 0.24 eV; (+1/0) at 1.43 eV; (0/−1) at 1.52 eV.", "At a charge of +3, it has 4 As at 2.14 to 2.23 Å, and one Al atom has moved 2.9 Å away from it. At a charge of +1, it has 2 As at 2.00 Å and 1 Al at 2.01 Å, and one Al atom has moved 1.0 Å away from it. At a charge of −1, it has 1 Al at 2.01 Å, 2 As at 2.06 Å and 1 In at 2.36 Å, and one In atom has moved 1.3 Å towards it.", "At a charge of −3 it can rearrange, but the best such structure that was found misses being stable by 0.12 eV where it comes nearest: it has 3 Al at 2.08 Å and 1 In at 2.23 Å, and one As atom has moved 3.8 Å away from it, and two As have formed a bond of 2.48 Å.", "The defect's own relaxation in HSE06 gained 0.00 eV at +3, 0.01 eV at +2, 0.01 eV at +1, 0.01 eV at 0, 0.02 eV at −1, 0.02 eV at −2 and 0.01 eV at −3.", "The following capture's numbers are only for information, and aren't settled, since one of its two states isn't counted as stable. At a charge of −1 the defect can capture a hole from the valence-band top, which frees 1.40 eV. The atoms then move, by 12.5 amu^½ Å in mass-weighted distance, and give 0.55 eV to phonons, so the emission peaks at 0.86 eV. Of that relaxation, 0.04 eV is the correction for the cell's size, mostly for the ions' polarisation beyond it. The motion and its forces are only those within the cell. By the forces that set off that motion, the phonons' mean energy is 27 meV, and so the Huang–Rhys factor is 20. That makes the band 0.29 eV wide at half its height in the cold, and 0.41 eV at 300 K. The two states' parabolas cross 0.34 eV up, which is the classical barrier to capture without light. Any error in HSE06's gap passes into these energies. This capture is at the level (0/−1), 1.40 eV above the valence-band top and 0.75 eV below the conduction-band bottom. That isn't among the levels above, since the state at a charge of 0 misses being stable by 0.03 eV where it comes nearest. In that state, with one unpaired electron and 40% of the atoms' spin on one B, it has 1 Al at 1.97 Å and 2 As at 2.00 Å, and one Al atom has moved 0.9 Å away from it.", "That near the valence-band top, and at so high a charge, (+3/+1) may not lie in the gap at all, given the error of the correction for the cell's size."], "on DD-RSH-CAM": ["Our DFT code then relaxed the perfect cell and nine of the defect's structures in DD-RSH-CAM, on the same lattice. The perfect cell's atoms hardly moved. The valence-band top and the gap of 2.26 eV are DD-RSH-CAM's by our DFT code for the crystal's own cell, whose atoms were relaxed likewise, but on a k-mesh and with its symmetry kept. That hardly changed the gap. DD-RSH-CAM's share of exact exchange falls from 100% at short range to 11% at long range, which is the inverse of the crystal's electronic permittivity, and is half way between at 0.4 Å.", "At each structure's end our DFT code searched for a lower electronic state, with the net spin free. The atoms were held in that search, so it can miss a state that is lower only once they have moved. For the states that count it found none more than 0.03 eV lower.", "Last, this hybrid relaxed the defect straight from each supplied structure. At +3 and −3 that gave the state that counts, whose gain on relaxing is from there.", "With r²SCAN, VASP also relaxed the states that are stable or nearly so in a larger supercell, of 96 atoms whose images lie 14.2 Å apart, and corrected them likewise. That changed their energies by +0.06 eV at +3, −0.06 eV at +2, −0.05 eV at +1, −0.02 eV at 0, −0.03 eV at −1, −0.01 eV at −2 and +0.25 eV at −3. DD-RSH-CAM wasn't run in that cell, and its energies at those charges are given the same changes. Any other charge takes the change of the nearest one that was repeated.", "As the Fermi level rises through the gap, the defect's charge goes from +3 to +1, then −1. (+3/+1) lies 0.36 eV above the valence-band top and 1.90 eV below the conduction-band bottom. It takes more than one electron at once (negative U), and there the charge +2 lies 0.38 eV higher. (+1/−1) lies 1.50 eV above the valence-band top and 0.76 eV below the conduction-band bottom. It takes more than one electron at once, but there the charge 0 lies 0.03 eV higher, so near that a negative U isn't shown.", "Counting from the valence-band top, the study from r²SCAN's energies, in HSE06's gap of 2.2 eV, has (+3/+1) at 0.24 eV; (+1/0) at 1.43 eV; (0/−1) at 1.52 eV. That puts (+3/+1) 1.91 eV, (+1/0) 0.72 eV and (0/−1) 0.63 eV below HSE06's conduction-band bottom.", "At a charge of +3, it has 4 As at 2.13 to 2.23 Å, and one Al atom has moved 2.9 Å away from it. At a charge of +1, it has 2 As at 2.00 Å and 1 Al at 2.01 Å, and one Al atom has moved 1.0 Å away from it. At a charge of −1, it has 1 Al at 2.01 Å, 2 As at 2.06 Å and 1 In at 2.37 Å, and one In atom has moved 1.3 Å towards it.", "At a charge of −3 it can rearrange, but the best such structure that was found misses being stable by 0.04 eV where it comes nearest: it has 3 Al at 2.08 Å and 1 In at 2.23 Å, and one As atom has moved 3.8 Å away from it, and two As have formed a bond of 2.48 Å.", "The defect's own relaxation in DD-RSH-CAM gained 0.00 eV at +3, 0.00 eV at +2, 0.00 eV at +1, 0.00 eV at 0, 0.02 eV at −1, 0.02 eV at −2 and 0.01 eV at −3.", "The following capture's numbers are only for information, and aren't settled, since one of its two states isn't counted as stable. At a charge of −1 the defect can capture a hole from the valence-band top, which frees 1.47 eV. The atoms then move, by 12.4 amu^½ Å in mass-weighted distance, and give 0.53 eV to phonons, so the emission peaks at 0.94 eV. Of that relaxation, 0.04 eV is the correction for the cell's size, mostly for the ions' polarisation beyond it. The motion and its forces are only those within the cell. By the forces that set off that motion, the phonons' mean energy is 27 meV, and so the Huang–Rhys factor is 19. That makes the band 0.28 eV wide at half its height in the cold, and 0.41 eV at 300 K. The two states' parabolas cross 0.42 eV up, which is the classical barrier to capture without light. Any error in DD-RSH-CAM's gap passes into these energies. This capture is at the level (0/−1), 1.47 eV above the valence-band top and 0.79 eV below the conduction-band bottom. That isn't among the levels above, since the state at a charge of 0 misses being stable by 0.03 eV where it comes nearest. In that state, with one unpaired electron and 39% of the atoms' spin on one B, it has 1 Al at 1.97 Å and 2 As at 2.00 Å, and one Al atom has moved 0.9 Å away from it."]}, "run_times": ["HSE06 single point, with a search for lower states, in our DFT code, 2 runs (48 to 49 atoms): 143 to 182 s each on 8 vCPUs (Intel Xeon).", "HSE06 relaxation, with a search for lower states, in our DFT code, 8 runs (48 to 49 atoms): 111 to 489 s each on 8 vCPUs (AMD EPYC, Intel Xeon).", "HSE06 band edges of the host in our DFT code, 2 runs (8 atoms): 7 to 12 s each on 16 vCPUs (AMD EPYC).", "HSE06 relaxation of the host's own cell in our DFT code (8 atoms): 13 s on 8 vCPUs (AMD EPYC).", "DD-RSH-CAM single point, with a search for lower states, in our DFT code, 2 runs (48 to 49 atoms): 364 to 442 s each on 8 vCPUs (Intel Xeon).", "DD-RSH-CAM relaxation, with a search for lower states, in our DFT code, 8 runs (48 to 49 atoms): 223 to 841 s each on 8 vCPUs (Intel Xeon).", "DD-RSH-CAM band edges of the host in our DFT code, 2 runs (8 atoms): 8 to 15 s each on 16 vCPUs (AMD EPYC).", "DD-RSH-CAM relaxation of the host's own cell in our DFT code (8 atoms): 19 s on 8 vCPUs (AMD EPYC).", "HSE06 relaxation, with a search for lower states, in our DFT code, 2 runs (49 atoms): 13 s each on one H100.", "DD-RSH-CAM relaxation, with a search for lower states, in our DFT code, 2 runs (49 atoms): 18 to 19 s each on one H100.", "HSE06 single point of a reference in our DFT code (12 atoms): 18 s on 8 vCPUs (AMD EPYC).", "r²SCAN single point, with a search for lower states, in our DFT code, 5 runs (48 to 49 atoms): 45 to 117 s each on 8 vCPUs (AMD EPYC 9755, Intel Xeon).", "r²SCAN single point of a reference in our DFT code (12 atoms): 3 s on 8 vCPUs (AMD EPYC).", "G₀W₀ of the host in our DFT code (8 atoms): 47 s on 16 vCPUs (Intel Xeon).", "G₀W₀ of a doped supercell in our DFT code, 3 runs (49 atoms): 40 to 84 s each on 16 vCPUs (AMD EPYC, Intel Xeon)."]}